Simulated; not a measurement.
{"formula": "Ca3Si2O6(OH)2·2H2O", "space_group": "Cc", "property": "a calculation that gave no result", "of": {"calculation": "a switching path"}, "method": {"name": "a switching path, for the crystal as relaxed in r²SCAN", "program": "The DFT code for the ground state"}, "notes": ["The remaining notes are on the crystal's structure and ground state.", "The gap in r²SCAN is typically 20 to 30% too narrow, by our tests."], "structure": {"cell": {"a": 16.212, "b": 5.627, "c": 11.612, "beta": 126.37}, "sites": [["Ca", "4a", 0, 0.2004, 0], ["Ca", "4a", 0.1187, 0.2195, 0.8212], ["Ca", "4a", 0.1836, 0.2878, 0.5786], ["H", "4a", 0.2979, 0.3002, 0.1577], ["H", "4a", 0.3233, 0.1554, 0.5223], ["H", "4a", 0.3267, 0.3665, 0.054], ["H", "4a", 0.3496, 0.0225, 0.7887], ["H", "4a", 0.4063, 0.262, 0.9522], ["H", "4a", 0.4375, 0.112, 0.0852], ["Si", "4a", 0.2222, 0.2314, 0.2888], ["Si", "4a", 0.4738, 0.1974, 0.7893], ["O", "4a", 0.0345, 0.0597, 0.3691], ["O", "4a", 0.0439, 0.4772, 0.8938], ["O", "4a", 0.1499, 0.0151, 0.1834], ["O", "4a", 0.1623, 0.4801, 0.2268], ["O", "4a", 0.2459, 0.1555, 0.4454], ["O", "4a", 0.2678, 0.3591, 0.0575], ["O", "4a", 0.3308, 0.2315, 0.3107], ["O", "4a", 0.3644, 0.1945, 0.7764], ["O", "4a", 0.4368, 0.2813, 0.0546], ["O", "4a", 0.4414, 0.159, 0.6293]], "relaxed_in": "r²SCAN", "starting_structure": "a calculated one from the Materials Project"}, "ground_state": {"method": "r²SCAN", "program": "dft", "energy_above_hull_meV_per_atom": 0, "magnetic_order": "none"}, "notes_on_the_results": {"notes": ["The polarisation would be the change from a reference, a non-polar structure halfway to the reversed crystal, and each near one that DFT was given couldn't be relaxed, or changed too far as it relaxed. The search went on to far references, which take a large shear, or a shift of over 1.2 Å for some atom or 0.56 Å as a root mean square. Their paths' values are printed only for comparison, since a real crystal may well not switch by so long a route. A far one, in space group C2/c, lies 314 meV per atom above the crystal. Its unrelaxed path's barrier is 1245 meV per atom, and it carries 58.6 μC/cm²."]}, "run_times": {"this_calculation": ["r²SCAN relaxation, 6 runs (42 atoms): from 8 s (24 k-points, 2 steps) to 66 s (24 k-points, 16 steps) on 16 vCPUs, summing to 3.0 min.", "r²SCAN single point, 4 runs (42 atoms): from 9 s to 32 s (both of those: 108 k-points) on 16 vCPUs, summing to 64 s.", "The learned potential PET-OMat, screening of polarisation-switching paths (42 atoms, 2 paths): 30 s on 4 vCPUs (Intel Xeon).", "r²SCAN single point with band energies, 2 runs (42 atoms, 30 k-points): 8 s (bands at 25 k-points) and 20 s (bands at 64 k-points) on 16 vCPUs (AMD EPYC).", "r²SCAN single point with Berry-phase polarisation, 11 runs (42 atoms, 5×5×5 k-mesh): 14 to 64 s each on 16 vCPUs, summing to 6.1 min.", "Together these used 2.9 vCPU-hours."]}}